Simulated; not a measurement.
{"subject": "Segregation of W in place of Co to the coincidence interface of Si-terminated CoSi2(111) with two sheets of graphene", "series": ["Guests in place of Co at the coincidence interface of Si-terminated CoSi2(111) with two sheets of graphene, in which the guest changes", "W in place of Co at the interfaces of CoSi2 (fluorite), in which the other material or the faces that meet changes"], "method": "Plane-wave PAW r²SCAN+rVV10, at a cutoff of 510 eV, with no spin–orbit coupling, zero-point energy or entropy. The periodic cell has 192 sites and one guest for every 1.10 nm² of the interface, 11.3 Å from its images. Its size is fixed, and its second interface, whose atoms are held, is 13.9 Å away across the CoSi2. The learned potential PET-MAD proposed forms at the interface from 21 starts. r²SCAN+rVV10 relaxed 3 of those forms, mostly the likeliest to be lowest. The perfect crystal, in a cell of 96 sites, was searched likewise. Throughout, the perfect crystal included, the guest replaces one Co atom. It may prefer another sort of site, which isn't compared here. A guest beside a vacancy wasn't tried, and a large one may lie lower there. Nor was it tried on the sites of the C or inside that, where it may lie lower. Relaxations ran to 0.015 eV/Å, looser than the program's default, on 4 k-points with a Gaussian smearing of 0.25 eV. Each energy is a single point on 27 k-points, at a smearing of 0.15 eV, with a search for lower electronic states, extrapolated to no smearing. In those the program solves a few k-points and interpolates to the rest, which isn't its default, and the search's trials take a coarser mesh. The other cells' meshes are about as dense. The other methods are such single points on r²SCAN+rVV10's lowest structures, scaled to their own volume of CoSi2: rev-vdW-DF2 (390 eV, lengths × 1.0081) and RPBE+D4 (390 eV, lengths × 0.994). Neighbours are an element's atoms up to 1.25 times as far as its nearest. A segregation energy is a form's energy less that of the guest's lowest form in the perfect crystal, so a negative one means that the interface binds it. Whether the guest would dissolve or precipitate isn't tested.", "known_errors": "In our tests on 6 cases at interfaces, twice the area moved the lowest segregation energy by 0.04 eV on average (8% of the mean size, and at most 0.11 eV), and the change in the work of separation by 0.07 eV on average (8% of the mean size, and at most 0.18 eV). Harder searches on other potentials found a form over 0.05 eV lower, in the bulk or at the interface, in none of 20 random cases, and on the faces in 4 of 20. None of those tests had a compound wire or SiO2. ", "lab_check": "Too few measurements could be compared to pass or fail our segregation energies at interfaces. Against the only one, a loosely measured enthalpy at Al's interface with Al₂O₃, r²SCAN bound the guest too weakly, by 57% of the measured size.", "clean_interface": {"method": "r²SCAN+rVV10", "surface_cells_of_wire_and_partner": [3, 7], "angle_between_their_shortest_lattice_vectors_deg": 10.9, "wire_strain_percent": 0, "partner_principal_strains_percent": [0.1, 0.1], "wire_thickness_A": 13.9, "partner_thickness_A": 6.7, "wire_atoms_in_a_full_layer": 27, "wire_atoms_added_at_the_interface": 0, "wires_outer_layers": [{"atoms": 27, "spacing_from_the_partners_first_layer_A": 4.1}], "pairs_across_the_interface": {"Co-C": {"shortest_A": 4.15}, "Si-C": {"shortest_A": 3.4}}, "a_layer_of_the_wire": "It has 3 planes, over which its values are means. The outermost plane is 3.41 Å from the partner's first layer.", "work_of_separation_J_m2": 0.4, "work_of_parting_one_layer_within_the_wire_J_m2": 3.67, "found_by": "learned potentials' searches over translations and the number of the wire's formula units, with the lowest forms relaxed in r²SCAN+rVV10. The orientation and termination were chosen, and the interface was kept sharp."}, "in_the_perfect_crystal": [{"form": "off its site, with one Co site left empty 2.6 Å away", "r²SCAN+rVV10": {"site_without_the_guest": {"neighbours": "8 Si at a mean 2.30 Å", "Voronoi_volume_A3": 10.5}, "guest_off_that_site_A": 2.56, "guest_to_neighbours_A": {"Si": [2.41, 2.42, 2.42, 2.42, 2.51, 2.51, 2.51, 2.51], "Co": [2.67, 2.67, 2.67, 2.67, 2.68]}, "guest_Voronoi_volume_A3": 11.4, "largest_move_of_the_host_A": 0.19, "guest_Bader_charge_e": 0.11}}], "at_the_interface": [{"form": "in place of Co, 2.0 Å from the plane", "such_places_per_nm2": 8.2, "r²SCAN+rVV10": {"site_without_the_guest": {"neighbours": "7 Si at a mean 2.28 Å", "Voronoi_volume_A3": 12.6}, "guest_off_that_site_A": 0.6, "guest_to_neighbours_A": {"Si": [2.37, 2.43, 2.43, 2.55, 2.59, 2.63, 2.63], "Co": [3.2, 3.2, 3.95, 3.95, 3.98]}, "guest_Voronoi_volume_A3": 16.7, "largest_move_of_the_host_A": 0.51, "guest_Bader_charge_e": -0.03, "segregation_energy_eV": -0.7}}], "lowest_form": {"segregation_energy_eV": {"r²SCAN+rVV10": -0.7, "rev-vdW-DF2": -0.63, "RPBE+D4": -1.16}, "agreement": "The methods agree on the sign. In r²SCAN+rVV10, rev-vdW-DF2 and RPBE+D4 the interface binds the guest. They span 0.53 eV, or 46% of the largest."}, "cohesion": {"method": "The cell is parted between its two materials by 13 Å of vacuum, with a dipole correction, and relaxed. The change in the work of separation is the guest's energy on the faces less that in its lowest form at the interface (Rice and Wang's measure), so a positive one strengthens it and a negative one embrittles it. This is ideal brittle parting, with no plasticity, and it matters only as far as the guest gathers there. r²SCAN+rVV10 relaxed 3 of the potential's forms on the faces. The two materials stay joined at the cell's second interface.", "lab_check": "This sort missed its lab check, of the sign of a guest's effect on adhesion. With the guest in the lowest form that counted on either face, r²SCAN (in some cases r²SCAN+rVV10) had the right sign in 12 of 13 cases where it lowers a measured adhesion, and in 6 of 11 where it raises one (3 of 11 before we found values on oxides' faces unsound, and stopped counting them). With the guest kept on the wire's face those were 9 of 13 and 9 of 11. Most of the measurements are loose, and a bare face can be far more reactive than a real one.", "with_the_guest_on_the_face_of_the_wire": {"form": "in place of Co, 0.3 Å beneath the outermost plane of the face of CoSi2", "r²SCAN+rVV10": {"site_without_the_guest": {"neighbours": "7 Si at a mean 2.28 Å"}, "guest_off_that_site_A": 0.61, "guest_to_neighbours_A": {"Si": [2.37, 2.43, 2.43, 2.55, 2.6, 2.63, 2.63], "Co": [3.2, 3.2, 3.93, 3.93, 3.99]}, "largest_move_of_the_host_A": 0.53, "guest_Bader_charge_e": -0.02, "change_in_work_function_eV": -0.18, "segregation_energy_eV": -0.71}, "change_in_work_of_separation_eV_per_guest": {"r²SCAN+rVV10": -0.01, "rev-vdW-DF2": 0.0, "RPBE+D4": 0.15}, "at_this_coverage": {"r²SCAN+rVV10": {"J_m2": 0.0, "percent_of_the_clean_work": -0.4}}, "agreement": "In RPBE+D4 it raises the work of this parting, which may not be the easiest. In r²SCAN+rVV10 and rev-vdW-DF2 the value is within 0.05 eV of zero. They span 0.16 eV, or 107% of the largest."}, "with_the_guest_on_the_face_of_the_other_material": "No form there counted, so there's no value, though that parting may be the easier one."}, "structure": {"about": "The lowest form at the interface, relaxed in r²SCAN+rVV10, in Å, from the guest outwards. The interface is normal to z.", "cell": [[5.63, 9.751, 0.0], [-11.259, 0.0, 0.0], [0.0, 0.0, 20.642]], "atoms": "W 0.00 0.00 0.00; Si -1.64 0.95 -1.42; Si 0.67 2.27 0.56; Si -1.63 -1.71 0.57; Si 2.19 -1.27 0.33; Si 0.34 -0.20 -2.56; Si 2.26 0.85 -1.05; Si 0.39 -2.38 -1.05; Co -1.33 2.88 -0.36; Co -3.17 -0.29 -0.36; C 0.10 0.46 3.73; Si -3.31 1.91 0.27; C -1.24 0.00 3.72; C 1.18 -0.47 3.72; Co -1.46 -3.65 -0.36; Co 2.43 3.09 -0.36; Co -1.51 0.87 -3.58; Co 2.25 0.84 -3.36; Co 0.40 -2.37 -3.36; C 0.37 1.85 3.73; Co 4.17 -0.27 -0.37; Co 2.32 -3.48 -0.37; C -1.51 -1.40 3.72; C 0.91 -1.86 3.72; Si 0.47 4.10 -1.15; Si -3.32 -2.47 -1.16; Si -1.44 3.04 -2.72; Si -3.36 -0.27 -2.72; C -0.43 -2.33 3.73; C -2.31 0.92 3.71; C 2.52 -0.01 3.71; Si 0.42 1.92 -4.20; Si -1.46 -1.33 -4.20; Si 2.32 3.02 -2.65; Si -1.45 -3.52 -2.65; Si 4.24 1.89 0.27; Si 0.48 -4.62 0.27; C -0.70 2.78 3.72; C 1.71 2.32 3.73; C -2.04 2.32 3.71; C 2.78 1.39 3.71; Si 2.28 -1.32 -4.15; Si 4.15 -0.25 -2.65; Si 2.29 -3.47 -2.65; Si 4.17 -2.41 -1.16; C -2.85 -1.86 3.72; C 1.98 -2.79 3.71; C -3.65 0.46 3.70; C 3.59 -0.93 3.70; C -0.70 -3.72 3.72; Si -5.15 -1.31 0.25; Si -3.26 4.07 -1.12; Si -5.16 0.78 -1.12; Co 0.44 4.09 -3.44; Co -3.32 -2.43 -3.44; C -3.92 -0.93 3.71; C 3.32 -2.33 3.70; C -0.43 4.17 3.71; C 1.98 3.71 3.72; Si -3.39 -4.54 0.28; Si -3.39 1.96 -4.21; C -3.11 3.24 3.70; C 4.12 1.85 3.69; C -3.11 -3.26 3.72; C 1.71 -4.18 3.71; Co 4.16 -2.41 -3.45; C -2.04 -4.18 3.72; C 0.37 -4.65 3.71; Si 4.29 4.03 -1.21; C 0.91 4.64 3.71; Si -1.45 0.85 -5.83; C -4.72 1.39 3.69; Si 4.15 1.89 -4.16; Si 0.43 -4.54 -4.16; C 4.93 -0.47 3.70; Si 0.42 -2.40 -5.70; Si 2.29 0.85 -5.70; Co -5.23 -3.48 -0.40; C 5.20 0.92 3.69; C 3.32 4.17 3.71; C -2.85 4.64 3.70; C -5.26 -1.40 3.70; C 4.39 3.25 3.70; Co -1.45 -1.33 -6.49; Co 0.43 1.93 -6.49; Co 4.20 4.07 -3.48; Co 6.12 2.96 -0.37; Si -5.21 -1.34 -4.18; Si -5.22 -3.49 -2.68; C -4.45 -3.72 3.71; Co 2.29 -1.32 -6.46; Co 6.03 0.82 -3.42; Si -3.31 -4.59 -4.19; C 0.15 0.54 7.04; Si -3.33 -2.41 -5.74; Si 0.43 4.10 -5.74; C -0.12 -0.86 7.04; C -5.53 -2.79 3.70; C -0.92 1.46 7.04; C 1.49 1.00 7.04; Si 0.43 -0.24 -7.26; Si 6.08 2.99 -2.67; C -1.46 -1.32 7.04; C 0.96 -1.78 7.04; C -2.26 1.00 7.04; C -2.53 -0.39 7.04; C 2.57 0.07 7.04; Si 4.17 -2.40 -5.75; C 2.30 -1.32 7.05; Co -3.34 1.94 -6.50; C -0.65 2.86 7.04; C 1.76 2.39 7.04; C -1.72 -2.71 7.04; C 0.69 -3.18 7.04; C 5.73 3.71 3.70; C 0.69 3.32 7.04; Co 0.42 -4.56 -6.47; Co 4.16 1.92 -6.47; C -0.65 -3.64 7.04; Si -3.34 -0.24 -7.26; Si -1.45 3.02 -7.26; C -3.33 1.93 7.05; C 3.91 0.54 7.04; C -3.87 -0.86 7.04; C 3.37 -2.25 7.04; C -1.72 3.79 7.04; Si -1.45 -3.49 -7.26; Si 2.30 3.01 -7.26; C 3.10 2.86 7.04; Si 4.17 4.10 -5.76; C 6.80 2.78 3.70; C -3.06 -3.18 7.04; C 1.76 -4.11 7.04; Si 2.30 -3.48 -7.25; Si 4.17 -0.24 -7.25; C -3.06 3.32 7.04; Si 6.04 0.84 -5.74; C 4.17 1.93 7.04; Co -5.21 -1.32 -6.48; C -6.87 -3.25 3.70; Si -7.07 -4.64 0.25; C -4.14 -2.25 7.04; C 3.10 -3.64 7.04; C 0.96 4.72 7.04; C -4.67 1.47 7.04; C -4.94 0.07 7.04; Co -3.33 -4.57 -6.49; C 4.98 -0.39 7.04; C 3.37 4.25 7.04; Si -1.46 -1.32 -8.78; Si 0.42 1.93 -8.78; C -3.33 -4.57 7.05; Si 2.30 -1.32 -8.78; C 5.51 2.39 7.04; C -7.13 -4.65 3.70; C -5.48 -2.71 7.04; Si -7.08 -4.57 -4.18; Co 0.42 -0.24 -9.54; Co 7.93 4.11 -3.42; Si -3.33 1.93 -8.78; Si -5.21 -3.49 -7.26; C 4.71 4.71 7.04; C -6.55 -1.79 7.04; C 5.78 3.79 7.04; Si 0.42 -4.57 -8.78; Si 4.17 1.93 -8.78; Si 6.04 3.02 -7.25; C -5.75 -4.11 7.04; Co -3.33 -0.24 -9.54; Co -1.45 3.01 -9.54; Co -1.45 -3.49 -9.54; Co 2.30 3.01 -9.54; Si -5.21 -1.32 -8.78; Si -1.46 0.85 -10.20; Co 2.30 -3.49 -9.54; Co 4.18 -0.24 -9.54; Si -3.33 -4.57 -8.78; Si 0.42 -2.40 -10.20; Si 2.30 0.84 -10.20; Si 7.93 4.10 -5.74; Co -7.08 -4.57 -6.48; C 7.12 4.25 7.04; C -7.09 -4.57 7.04; Si -3.33 -2.41 -10.20; Si 0.42 4.10 -10.20; Si 4.17 -2.40 -10.20; Co -5.21 -3.49 -9.54; Co 6.05 3.01 -9.54; Si 4.17 4.10 -10.20; Si 6.05 0.85 -10.20; Si -7.09 -4.57 -8.78; Si 7.93 4.09 -10.20"}, "run_times": ["r²SCAN+rVV10 stresses of the perfect crystal, for its lattice, in the DFT code (3 atoms): 8 s on 16 vCPUs (AMD EPYC).", "relaxations with the learned potential PET-MAD, which propose the guest's sites, 3 runs (96 to 192 atoms): 115 to 297 s each on 16 vCPUs (AMD EPYC).", "r²SCAN+rVV10 relaxation, 17 runs (96 to 192 atoms): 94 to 3,690 s each on 8 vCPUs (AMD EPYC, AMD EPYC 9755, Intel Xeon).", "r²SCAN+rVV10 single point, with a search for lower electronic states, in the DFT code, 2 runs (96 atoms): 590 to 682 s each on 8 vCPUs (AMD EPYC 9755, Intel Xeon).", "rev-vdW-DF2 stresses of the perfect crystal, for its lattice, in the DFT code (3 atoms): 11 s on 16 vCPUs (AMD EPYC).", "rev-vdW-DF2 single point, with a search for lower electronic states, in the DFT code, 2 runs (96 atoms): 287 to 304 s each on 8 vCPUs (AMD EPYC).", "RPBE+D4 stresses of the perfect crystal, for its lattice, in the DFT code (3 atoms): 8 s on 16 vCPUs (AMD EPYC).", "RPBE+D4 single point, with a search for lower electronic states, in the DFT code, 2 runs (96 atoms): 206 to 229 s each on 8 vCPUs (AMD EPYC, Intel Xeon).", "r²SCAN+rVV10 single point, with a search for lower electronic states, in the DFT code, 2 runs (192 atoms): 673 to 724 s each on 16 vCPUs (AMD EPYC).", "rev-vdW-DF2 single point, with a search for lower electronic states, in the DFT code (192 atoms): 742 s on 16 vCPUs (Intel Xeon).", "rev-vdW-DF2 single point, with a search for lower electronic states, in the DFT code, 2 runs (192 atoms): 21 to 27 s each on one H200.", "RPBE+D4 single point, with a search for lower electronic states, in the DFT code (192 atoms): 321 s on 16 vCPUs (Intel Xeon).", "RPBE+D4 single point, with a search for lower electronic states, in the DFT code, 2 runs (192 atoms): 22 to 26 s each on one H200.", "r²SCAN+rVV10 single point, with a search for lower electronic states, in the DFT code (192 atoms): 79 s on one H200.", "r²SCAN+rVV10 single point, with a search for lower electronic states, in the DFT code, 2 runs (192 atoms): 66 to 69 s each on one H100.", "rev-vdW-DF2 single point, with a search for lower electronic states, in the DFT code (192 atoms): 28 s on one H100.", "RPBE+D4 single point, with a search for lower electronic states, in the DFT code (192 atoms): 26 s on one H100."]}